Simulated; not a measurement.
{"formula": "Y2MnCo", "space_group": "Amm2", "property": "relaxed structure and formation energy", "method": {"name": "r²SCAN", "program": "dft", "known_error": "On magnetic metals in our tests, it missed measured formation enthalpies by 0.08 eV per atom and volumes by 2% on average. Its competing phases and elements may have used any of our builds. Put on one zero, their energies agreed within 0.13 meV per atom in nine of ten, but about one magnetic run in fifty ended in another state."}, "notes": ["A learned potential took the relaxation's first steps, and DFT finished it. No distortion of lower symmetry was looked for, except any that an order of spins or orbitals brings, so the crystal may be unstable against one.", "The hull is built from a list of measured and predicted phases of these elements, in the same method. Most of those were relaxed by a learned potential and then loosely by DFT, which in a few left the potential's cell as it was.", "In our tests the cohesive energies of 22 transition metals missed by 0.4 eV per atom on average, and a compound carries its elements' errors in proportion.", "The states at the Fermi level are averaged over about 0.1 eV.", "A label such as Y1 counts that element's sites, in the structure's order.", "The formation energy is relative to hcp Y (ferromagnetic in r²SCAN, unlike the real metal; the moments lower that metal by about 40 meV per Y atom), antiferromagnetic δ-Mn (lower in r²SCAN than its usual form) and ferromagnetic fcc Co (lower in r²SCAN than its usual form).", "Our list of phases has no other structure of this formula, so none was compared.", "r²SCAN puts the magnetic metals Cr, Fe and Co too low in energy beside many of their compounds, so one that has been made can seem unstable, most of all where that element is among its competing phases. In our tests, the formation energies of CoSb, Co₂P, Zr₂Co, HfCo₂, FeGe, FeSi and Cr₃Si lay about 0.1 to 0.2 eV per atom above measured ones, but those of Pt's alloys with Cr or Fe (CrPt₃, FePt, FePt₃ and Fe₃Pt) lay about as far below.", "r²SCAN can give a metal moments that are too large, or that the real one lacks, and can choose the wrong order."], "structure": {"cell": {"a": 3.726, "b": 4.248, "c": 11.171}, "sites": [["Y", "2a", 0, 0, 0], ["Y", "2b", 0.5, 0, 0.2873], ["Mn", "2a", 0, 0, 0.6933], ["Co", "2b", 0.5, 0, 0.5566]], "relaxed_in": "r²SCAN", "before_relaxation": {"source": "a calculated one from the Alexandria database", "space_group": "Amm2", "cell": {"a": 3.702, "b": 4.299, "c": 10.698}, "sites": [["Y", "2a", 0, 0, 0], ["Y", "2b", 0.5, 0, 0.2898], ["Mn", "2a", 0, 0, 0.6975], ["Co", "2b", 0.5, 0, 0.57]]}}, "values": {"formation_energy_eV_per_atom": -0.001, "energy_above_hull_meV_per_atom": 113, "cohesive_energy_eV_per_atom": 4.05, "band_gap_eV": 0.0, "states_at_fermi_level_per_eV_per_atom": 0.64, "unenhanced_sommerfeld_coefficient_mJ_per_K2_per_mol_of_atoms": 1.5, "density_g_per_cm3": 5.48, "volume_Å3_per_atom": 22.1, "magnetic_order": "antiferromagnetic", "kind_of_order_is_decided_in_this_method": true, "net_moment_μB_per_formula_unit": 0.0, "dimensions_of_bonding": 3, "is_polar": true, "nearest_neighbours_Å": {"Mn–Co": 2.41, "Y–Co": 2.9}, "neighbours": {"Y1": "4 Co at 2.90 Å, 3 Mn (2 at 3.03 and 1 at 3.43 Å) and 8 Y (4 at 3.69, 2 at 3.71 and 2 at 3.73 Å)", "Y2": "3 Co (1 at 3.01 and 2 at 3.34 Å), 4 Mn at 3.01 Å and 8 Y (4 at 3.69, 2 at 3.71 and 2 at 3.73 Å)", "Mn": "2 Co at 2.41 Å (101° apart) and 7 Y (4 at 3.01, 2 at 3.03 and 1 at 3.43 Å)", "Co": "2 Mn at 2.41 Å (101° apart) and 7 Y (4 at 2.90, 1 at 3.01 and 2 at 3.34 Å)"}, "shortest_distances_of_other_pairs_Å": {"Mn–Mn": 3.73, "Co–Co": 3.73}, "lowest_mixture_of_other_formulas": [{"formula": "Mn2Co", "space_group": "I4/mmm", "share_of_atoms": 0.375, "formation_energy_eV_per_atom": -0.227, "structure_is_from": "our own calculations"}, {"formula": "Y", "share_of_atoms": 0.375}, {"formula": "YCo", "space_group": "R-3m", "share_of_atoms": 0.25, "formation_energy_eV_per_atom": -0.116, "structure_is_from": "the Materials Project"}], "energy_above_that_mixture_meV_per_atom": 113}, "run_times": {"relaxation_and_ground_state": ["The learned potential PET-OMat, first guess at the structure, which DFT may not use (4 atoms): 10 s on 4 vCPUs (AMD EPYC).", "r²SCAN single point, 8 runs (spin-polarised): from 11 s (4 atoms, 120 k-points) to 65 s (8 atoms, 270 k-points, light settings) on 4 vCPUs (Intel Xeon), summing to 4.1 min.", "r²SCAN single point, 6 runs (8 atoms, spin-polarised): from 26 s (300 k-points, light settings) to 51 s (288 k-points, light settings) on 16 vCPUs (Intel Xeon), summing to 3.6 min.", "r²SCAN relaxation, 3 runs (spin-polarised): from 19 s (4 atoms, 480 k-points, 7 steps) to 75 s (4 atoms, 2,304 k-points, 6 steps) on 16 vCPUs (Intel Xeon), summing to 2.0 min.", "r²SCAN single point with band energies (8 atoms, 1,152 k-points, bands at 237 k-points, spin-polarised): 34 s on 16 vCPUs (Intel Xeon).", "Together these used 1.9 vCPU-hours."]}}